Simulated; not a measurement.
{"formula": "YMgPt2", "space_group": "P4/mmm", "property": "plasma frequency and Fermi velocity", "method": {"name": "r²SCAN", "program": "The DFT code and BoltzTraP2 26.3.1", "known_error": "In our tests on 28 metals, its plasma frequencies missed the measured ones by 13% in the median and were mostly too high, most of all in the magnets Fe and FeSn, at 1.7 and 2.6 times the measured."}, "notes": ["BoltzTraP2 interpolated the bands from 256 irreducible k-points. The sums over the Fermi surface are at 300 K, without spin–orbit coupling. The plasma frequency is Drude's, unscreened. All electrons are taken to have one mean free path λ, which isn't calculated. Correlations that make electrons heavier are left out."], "values": {"plasma_frequency_eV": 6.24, "rms_fermi_velocity_1e5_m_per_s": 9.46, "resistivity_times_mean_free_path_1e-16_ohm_m2": 12.4, "lowest_plasma_frequency_eV": 5.99, "highest_plasma_frequency_eV": 6.7, "resistivity_times_mean_free_path_along_best_axis_1e-16_ohm_m2": 10.4, "resistivity_times_mean_free_path_along_worst_axis_1e-16_ohm_m2": 13.8}, "structure": {"cell": {"a": 3.397, "c": 6.409}, "sites": [["Y", "1a", 0, 0, 0], ["Mg", "1b", 0, 0, 0.5], ["Pt", "2h", 0.5, 0.5, 0.2742]], "relaxed_in": "r²SCAN", "starting_structure": "a calculated one from the Alexandria database"}, "ground_state": {"method": "r²SCAN", "program": "dft", "energy_above_hull_meV_per_atom": 62, "magnetic_order": "none"}, "notes_on_the_results": {"notes": ["The plasma frequency is 5.99 eV in the ab plane and 6.70 along c, with a root mean square of 6.24. On their own k-mesh, these sums have 0.31 states per eV and atom at the Fermi level.", "The resistivity times λ is 13.8 × 10⁻¹⁶ Ω m² in the ab plane and 10.4 along c, with a harmonic mean of 12.4."]}, "run_times": {"this_property": ["r²SCAN single point with band energies, 3 runs (4 atoms, 576 k-points): from 8 s (bands at 105 k-points) to 10 s (bands at 256 k-points) on 4 vCPUs (AMD EPYC), summing to 27 s.", "BoltzTraP2, band interpolation and Boltzmann transport, 2 runs (4 atoms): 9 s (3 bands, 105 irreducible k-points) and 10 s (4 bands, 256 irreducible k-points) on 4 vCPUs (AMD EPYC).", "Together these used 3.1 vCPU-minutes."]}}